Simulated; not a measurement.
{"step": "CH2NH2* → CH2NH* + H*", "face": "NiAl(100)", "about": "Part of a network of reactions for the thermal atomic layer deposition of NiAl on itself. The slab was cut from the crystal at rev-vdW-DF2's lattice (a = 2.881 Å), and is 8.6 Å thick, with its lowest 57% of atoms held and Al outermost. In rev-vdW-DF2 its surface energy is 26% above that of the lowest face that was tried, (110), at chemical potentials midway between those of the film's equilibria with its two neighbouring solids. In rev-vdW-DF2's tests of this slab with Cl, CO and an adatom, a finer k-mesh than the energies' moved an energy of adsorption by up to 0.02 eV (1.4%), a wider cell (where the site was the same) by 0.007 eV (0.4%), and more held layers by 0.03 eV (1.9%), where the percentages are of those energies' mean size.", "method": "Plane-wave PAW DFT in our DFT code. rev-vdW-DF2 made the structures and vibrations, from starts that learned potentials proposed, and r²SCAN+rVV10, optB88-vdW and RPBE are single points on those structures. optB88-vdW is close kin to rev-vdW-DF2, so their agreement shows little, and RPBE has no dispersion, so it binds large fragments too weakly. A star marks what is adsorbed. Each fragment is alone in its cell on a clean face, where a film that grows is crowded and rough. Energies are electronic, with no zero-point energy unless they say so. The slab is Al48Ni36, with its lowest 48 atoms held, in a cell of 1.00 nm² by 25 Å, with a dipole correction. Its k-mesh is 2×2 shifted for structures and 3×3 shifted for energies, which are extrapolated from a Gaussian smearing of 0.2 eV. Each energy had a search for lower electronic states. rev-vdW-DF2's also tested for a magnet, and the other methods have spin only where it found one. Wavenumbers are with the slab held still, so by the reduced mass the stretch of a bond to one of its atoms is too low, by up to about half where that atom is much the lighter. Reactants and products are each at their lowest found, and apart, from runs that aren't among those timed here. Atoms count as bonded within 1.22 times the sum of their covalent radii plus 0.1 Å, and hollows of different stacking aren't told apart.", "search": "The learned potential PET-MAD began 18 scans and 40 guesses with the bonds half made, and refined the lowest, which it also tried at 24 other places. Another learned potential climbed from 32 copies of the lowest tops. DFT tried 1 of the lowest paths, and a lower one may exist. Moves between sites and conformers are taken to be faster than the step. One calculator jumped between all these structures, which is the likely cause of any warning on its trajectory's energy.", "known_errors": ["Against 15 barriers of small molecules on Ru, Rh, Ir and NiAl, derived from measurements (three are those of functionals that match molecular beams, one of them RPBE), the mean absolute error was 0.41 eV (46% of the mean size) in rev-vdW-DF2, 0.50 (55%) in r²SCAN+rVV10, 0.35 (39%) in optB88-vdW and 0.16 (18%) in RPBE. On average rev-vdW-DF2 put the 7 from the gas 0.56 eV (77%) too low, the 5 splittings on the surface 0.29 eV (31%) too low and the 3 recombinations 0.28 eV (22%) too high. In rev-vdW-DF2, 29 differences between them of over 0.2 eV (0.87 on average) were 58% off, and 86% had the right sign. So rev-vdW-DF2 missed our pass mark (0.2 eV and 25%, with differences under 50% off and 85% right in sign). RPBE met it. Trends between faces are barely tested. No measured case had a halogen, a precursor or a large ligand, or was on Mo or a silicide.", "A random 162 steps were searched again on PET-MAD alone, about three times as hard and from another seed. In rev-vdW-DF2 its top was over 0.1 eV lower (about 14% of a typical barrier) in 24, and that much higher in 11. Only 10 of the lower ones were converged saddles that lead to the products, and those were at most 0.5 eV lower.", "As a test of the program alone, VASP made r²SCAN+rVV10 single points on the same structures for 1099 steps of smaller fragments without spin. Its barriers differed from our DFT code's by a mean 0.004 eV (0.6% of their mean size), and by at most 0.03."], "outcome": "The top is a saddle that was converged on DFT's forces, with a negative curvature along its mode. DFT relaxations from its two sides gave the structures before and after it. Those could stop at 0.05 eV/Å, so either may be a shelf and no true minimum.", "top_above_the_reactants_eV": {"rev-vdW-DF2": 0.93, "r²SCAN+rVV10": 1.05, "optB88-vdW": 0.91, "RPBE": 1.03, "range": "0.14 eV, 14% of their mean size (0.14 eV without RPBE)"}, "reaction_energy_eV": {"rev-vdW-DF2": -0.46, "r²SCAN+rVV10": -0.46, "optB88-vdW": -0.55, "RPBE": -0.34, "range": "0.21 eV, 46% of their mean size (0.09 eV without RPBE)", "signs": "agree"}, "rates": {"about": "By transition-state theory, at kT/h over the highest in free energy of the top and the two sides, with no tunnelling, diffusion or count of equivalent paths. Where two fragments meet, a constant is per site, and is to be multiplied by both coverages. The adsorbate's atoms vibrate harmonically on a rigid slab, with imaginary modes and those under 50 cm⁻¹ raised to that, which understates the entropy of what is loosely bound.", "°C": [200, 300, 400], "forward": {"rev-vdW-DF2_zero_point_change_to_the_top_eV": -0.24, "rev-vdW-DF2_prefactor_over_the_top_at_300_°C_per_s": "6.1e+12", "log10_rate_constant_per_s": {"rev-vdW-DF2": [5.4, 6.7, 7.7], "r²SCAN+rVV10": [4.0, 5.6, 6.8], "optB88-vdW": [5.6, 6.9, 7.8], "RPBE": [4.3, 5.9, 7.0], "range": [1.6, 1.3, 1.0], "range_without_RPBE": [1.6, 1.3, 1.0]}}, "backward": {"rev-vdW-DF2_zero_point_change_to_the_top_eV": -0.07, "rev-vdW-DF2_prefactor_over_the_top_at_300_°C_per_s": "1.3e+13", "log10_rate_constant_per_s": {"rev-vdW-DF2": [-1.0, 1.5, 3.2], "r²SCAN+rVV10": [-2.3, 0.4, 2.3], "optB88-vdW": [-1.8, 0.8, 2.7], "RPBE": [-0.8, 1.7, 3.4], "range": [1.5, 1.3, 1.1], "range_without_RPBE": [1.3, 1.1, 0.9]}}}, "in_rev-vdW-DF2": {"apart": {"CH2NH2*": "C to 1 Al; N to 1 Al", "CH2NH*": "C to 1 Al; N to 2 Al", "H*": "H to 1 Al"}, "along_the_path": {"before": {"eV_against_the_top_on_the_structures_mesh": -0.93, "parting_N4–H5_Å": 1.03, "bonded": "C to 1 Al; N to 1 Al"}, "top": {"eV_against_the_top_on_the_structures_mesh": 0.0, "parting_N4–H5_Å": 1.58, "bonded": "C to 1 Al; N to 1 Al; H to 1 Al"}, "after": {"eV_against_the_top_on_the_structures_mesh": -1.27, "parting_N4–H5_Å": 4.06, "bonded": "C to 1 Al; N to 2 Al; H to 1 Al"}}, "at_the_top": {"bonds_to_the_slab_Å": {"C1–Al(s)": [2.04], "N4–Al(s)": [1.89], "H5–Al(s)": [1.8]}, "own_bonds_Å": {"C1–H2": 1.11, "C1–H3": 1.1, "C1–N4": 1.48, "N4–H6": 1.02}, "bader_charge_e": -1.61, "bader_charges_e": {"C1": -0.33, "H2": -0.01, "H3": -0.0, "N4": -1.27, "H5": -0.35, "H6": 0.35}, "work_function_eV": {"clean": 4.22, "with_it": 4.02}, "largest_move_of_a_slab_atom_Å": 0.13, "wavenumbers_cm-1": "1166i 133 224 235 450 514 553 571 762 965 1050 1113 1151 1237 1391 2865 2922 3373", "structure_Å": "C1 0.00 0.00 1.98; H2 0.48 -0.82 2.56; H3 -0.89 0.32 2.55; N4 0.94 1.12 1.80; H5 2.31 0.38 1.53; H6 1.15 1.64 2.65; Al(s) -0.57 -0.58 0.11; Al(s) 0.97 1.84 0.05; Al(s) 3.40 0.15 0.11"}}, "run_times": ["a search for a fragment's poses with the learned potential PET-MAD (90 atoms): 167 s on 16 vCPUs (AMD EPYC).", "a search for a step's saddles with the learned potential PET-MAD (90 atoms): 944 s on 16 vCPUs (AMD EPYC).", "rev-vdW-DF2 search for a saddle and its ends in our DFT code, with the learned potential PET-MAD choosing the steps (90 atoms): 652 s on 16 vCPUs (AMD EPYC).", "rev-vdW-DF2 relaxation of a slab in our DFT code (84 atoms): 53 s on 16 vCPUs (Intel Xeon).", "rev-vdW-DF2 single point on a slab in our DFT code, with a search for lower electronic states, 3 runs (84 to 90 atoms): 25 to 629 s each on 16 vCPUs (AMD EPYC, Intel Xeon).", "r²SCAN+rVV10 single point on a slab in our DFT code, with a search for lower electronic states, 2 runs (84 to 90 atoms): 214 to 421 s each on 16 vCPUs (Intel Xeon).", "optB88-vdW single point on a slab in our DFT code, with a search for lower electronic states, 2 runs (84 to 90 atoms): 37 to 45 s each on 16 vCPUs (AMD EPYC).", "RPBE single point on a slab in our DFT code, with a search for lower electronic states, 2 runs (84 to 90 atoms): 44 to 58 s each on 16 vCPUs (Intel Xeon).", "searches for saddles and their ends with a learned potential, and not DFT (90 atoms): 15 s on one shared H100.", "rev-vdW-DF2 force constants of an adsorbate by finite differences in our DFT code (90 atoms): 492 s on 16 vCPUs (Intel Xeon)."]}